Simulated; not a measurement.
{"material": "amorphous In₀.₈Ta₀.₂O₁.₇ on AlGaAs₂", "family": "amorphous insulators on silicon, germanium and other cubic channels", "design": {"channel": "AlGaAs2", "host": "In", "guest": "Ta", "share": 0.2, "nitrogen": 0}, "what": "one periodic stack of amorphous In₀.₈Ta₀.₂O₁.₇ and AlGaAs₂(001), with two interfaces", "formula": "Al24Ga24In40Ta10As40O97", "method": "A stack is periodic, with two abrupt interfaces on AlGaAs₂(001), and has no native oxide, interlayer, hydrogen or fixed charge. Both of the channel's faces end in Al and Ga. The insulator has just enough extra anions to take the electrons of the faces' cut bonds. The channel is an unstrained, ordered cell of eight atoms, and not a random alloy. The insulator was melted and quenched between the faces by the learned potential PET-MAD, with every mass set to 25 u, under restraints that keep the channel whole, its back bonds free of anions, the anions apart and the film unpolarised. Then r²SCAN relaxed it for up to about eight steps at one k-point, with the channel's inner planes held, and lined up the two sides by the potentials at their atoms. The insulator's edges are medians over 6 cells of the glass alone, which PET-MAD quenched and r²SCAN relaxed. They are from PBE0 with 1/ε∞ of exact exchange, in one snapshot of PET-MAD's zero-point and 300 K vibrations. The channel's edges are HSE06's at r²SCAN's lattice, with the valence edge raised as spin–orbit coupling raises r²SCAN's. The code is our DFT code, but for the channel's lattice and spin–orbit shift and the glass's ε∞, which are VASP's.", "check_against_measurements": {"summary": "This method failed its check, against internal photoemission from one group on 12 channels and photoemission from seven groups on silicon. Between channels, a change in the insulator's conduction edge over the channel's valence edge was 0.68 eV off (root mean square), where 0.5 was allowed and predicting no change gives 0.70. A change of insulator was 0.69 eV off for electrons, against 0.64, and 0.87 for holes, against 0.92. Without silica, both were about twice as far off as predicting no change. Against internal photoemission, the conduction edges of insulators other than silica lay 0.5 eV too low on silicon, on average, and 0.5 eV too high on germanium. Barriers for holes were 0.7 eV too high on average, and Al₂O₃'s and HfO₂'s on silicon 0.9 to 2.3 eV too high. Nine of the alloy channels weren't compared, SiGe among them. The channel's gap, which the barrier for electrons subtracts, is unchecked, as are the density, the permittivity and the bonds.", "properties": {}}, "caveats": ["The potential feels no long-range field, and it sets where the ions near the interface end up, and so the interface's dipole. Melting eight pairs again in r²SCAN moved their mean barriers by up to 0.7 eV, and the standard errors leave that out.", "A stack has a gap if r²SCAN gives it over 0.3 eV at its one k-point. The others are averaged in, and the mean is unsound if they are the majority.", "By our own rule, a cell is partly crystallised if its cations' strongest Bragg peak is over half a perfect crystal's. Glassy ones have 0.15 to 0.4 of it, and some lie between.", "The hybrid's gaps of these glasses can miss those of real films by about 2 eV either way. Silica's is 9.9 eV against a measured 8.9 (Afanas'ev and Stesmans, 2000)."], "this_stack": {"electron_barrier_ev": null, "hole_barrier_ev": null, "r2scan_gap_at_one_k_point_ev": 0.136}, "mean_of_all_stacks": {"electron_barrier_ev": null, "hole_barrier_ev": null, "percent_with_a_gap": 40.0}, "partly_crystallised": false, "strongest_bragg_peak_of_the_cations": 0.201, "mean_atom_of_the_channel_faces": {"bonds_to_insulator_anions": 2.062, "bonds_to_insulator_cations": 0.125, "bonds_along_the_face": 0.0, "share_with_under_four_bonds": 0.0}, "largest_force_left_ev_angstrom": 0.119, "quench_ps": 14.4, "structure_from_learned_potential": {"lattice_angstrom": [[11.347, 0.0, 0.0], [0.0, 11.347, 0.0], [0.0, 0.0, 32.203]], "sites_fractional": [["Al", 0.9813, 0.982, 0.4335], ["Ga", 0.2794, 0.262, 0.4301], ["Al", 0.9898, 0.4853, 0.4441], ["Ga", 0.2433, 0.768, 0.4431], ["Al", 0.4743, 0.9524, 0.4482], ["Ga", 0.7663, 0.2842, 0.443], ["Al", 0.476, 0.4821, 0.4335], ["Ga", 0.7712, 0.765, 0.4482], ["As", 0.1249, 0.3765, 0.3965], ["As", 0.3927, 0.1116, 0.3963], ["As", 0.1205, 0.8725, 0.3914], ["As", 0.3652, 0.6313, 0.3976], ["As", 0.6243, 0.3728, 0.3942], ["As", 0.8661, 0.1311, 0.3991], ["As", 0.6266, 0.8669, 0.4013], ["As", 0.8785, 0.6248, 0.4002], ["Al", 0.9987, 0.2499, 0.3533], ["Ga", 0.2527, 0.0004, 0.3528], ["Al", 0.9966, 0.7449, 0.352], ["Ga", 0.2487, 0.5027, 0.3527], ["Al", 0.5014, 0.2443, 0.3516], ["Ga", 0.7432, 0.9981, 0.355], ["Al", 0.5004, 0.7497, 0.3544], ["Ga", 0.7535, 0.5037, 0.3536], ["As", 0.1246, 0.125, 0.3083], ["As", 0.3754, 0.375, 0.3083], ["As", 0.1246, 0.625, 0.3083], ["As", 0.3754, 0.875, 0.3083], ["As", 0.6246, 0.125, 0.3083], ["As", 0.8754, 0.375, 0.3083], ["As", 0.6246, 0.625, 0.3083], ["As", 0.8754, 0.875, 0.3083], ["Al", 0.0, 0.0, 0.2643], ["Ga", 0.25, 0.25, 0.2643], ["Al", 0.0, 0.5, 0.2643], ["Ga", 0.25, 0.75, 0.2643], ["Al", 0.5, 0.0, 0.2643], ["Ga", 0.75, 0.25, 0.2643], ["Al", 0.5, 0.5, 0.2643], ["Ga", 0.75, 0.75, 0.2643], ["As", 0.1246, 0.375, 0.2202], ["As", 0.3754, 0.125, 0.2202], ["As", 0.1246, 0.875, 0.2202], ["As", 0.3754, 0.625, 0.2202], ["As", 0.6246, 0.375, 0.2202], ["As", 0.8754, 0.125, 0.2202], ["As", 0.6246, 0.875, 0.2202], ["As", 0.8754, 0.625, 0.2202], ["Al", 0.0, 0.25, 0.1762], ["Ga", 0.25, 0.0, 0.1762], ["Al", 0.0, 0.75, 0.1762], ["Ga", 0.25, 0.5, 0.1762], ["Al", 0.5, 0.25, 0.1762], ["Ga", 0.75, 0.0, 0.1762], ["Al", 0.5, 0.75, 0.1762], ["Ga", 0.75, 0.5, 0.1762], ["As", 0.1246, 0.125, 0.1321], ["As", 0.3754, 0.375, 0.1321], ["As", 0.1246, 0.625, 0.1321], ["As", 0.3754, 0.875, 0.1321], ["As", 0.6246, 0.125, 0.1321], ["As", 0.8754, 0.375, 0.1321], ["As", 0.6246, 0.625, 0.1321], ["As", 0.8754, 0.875, 0.1321], ["Al", 0.004, 0.9986, 0.0868], ["Ga", 0.2511, 0.2522, 0.0889], ["Al", 0.9972, 0.5063, 0.0876], ["Ga", 0.2527, 0.7537, 0.0846], ["Al", 0.5049, 0.9954, 0.0853], ["Ga", 0.7517, 0.2472, 0.0856], ["Al", 0.5071, 0.5008, 0.0863], ["Ga", 0.7444, 0.7502, 0.0836], ["As", 0.128, 0.3845, 0.0468], ["As", 0.3819, 0.1347, 0.0464], ["As", 0.1319, 0.8892, 0.0388], ["As", 0.3963, 0.6381, 0.0433], ["As", 0.634, 0.3748, 0.0386], ["As", 0.8862, 0.1274, 0.0417], ["As", 0.6213, 0.8717, 0.0362], ["As", 0.879, 0.6246, 0.0384], ["Al", 0.0207, 0.2553, 0.9993], ["Ga", 0.2405, 0.0552, 0.9958], ["Al", 0.9842, 0.7798, 0.9971], ["Ga", 0.2823, 0.4914, 0.0085], ["Al", 0.4808, 0.2699, 0.9973], ["Ga", 0.7782, 0.9839, 0.9981], ["Al", 0.5137, 0.7274, 0.9778], ["Ga", 0.7961, 0.4569, 0.9933], ["O", 0.0171, 0.2592, 0.8747], ["In", 0.8571, 0.2664, 0.6408], ["O", 0.8112, 0.1319, 0.6863], ["In", 0.1449, 0.1145, 0.5211], ["O", 0.5884, 0.0551, 0.7574], ["O", 0.1079, 0.1623, 0.8091], ["O", 0.1877, 0.4607, 0.6484], ["O", 0.5628, 0.5478, 0.5628], ["O", 0.0898, 0.4089, 0.9282], ["O", 0.6108, 0.4876, 0.6824], ["In", 0.8972, 0.6637, 0.8449], ["O", 0.3041, 0.3732, 0.7918], ["In", 0.2149, 0.7676, 0.8292], ["O", 0.0983, 0.569, 0.7156], ["O", 0.9158, 0.3443, 0.9724], ["O", 0.7219, 0.5801, 0.8441], ["O", 0.726, 0.7229, 0.4995], ["O", 0.0565, 0.7457, 0.8667], ["In", 0.2453, 0.3089, 0.935], ["O", 0.784, 0.4834, 0.9353], ["O", 0.6049, 0.0264, 0.8745], ["O", 0.4546, 0.019, 0.6559], ["In", 0.4963, 0.9892, 0.8195], ["Ta", 0.9277, 0.3777, 0.9088], ["O", 0.0213, 0.5075, 0.497], ["In", 0.0272, 0.8499, 0.506], ["In", 0.1698, 0.6416, 0.659], ["Ta", 0.9701, 0.2693, 0.8135], ["O", 0.2566, 0.5562, 0.9558], ["O", 0.8965, 0.8706, 0.458], ["O", 0.5786, 0.5828, 0.7574], ["O", 0.3574, 0.3556, 0.9843], ["O", 0.8219, 0.9678, 0.7488], ["O", 0.453, 0.7534, 0.5374], ["O", 0.186, 0.9553, 0.6393], ["O", 0.7341, 0.3026, 0.5038], ["In", 0.9829, 0.6864, 0.749], ["O", 0.0197, 0.2487, 0.5177], ["O", 0.7185, 0.0383, 0.9458], ["In", 0.7371, 0.1576, 0.7476], ["O", 0.3484, 0.8778, 0.4567], ["O", 0.2617, 0.2029, 0.4826], ["O", 0.8117, 0.6519, 0.73], ["O", 0.3587, 0.5172, 0.7202], ["Ta", 0.6041, 0.4904, 0.6258], ["O", 0.0703, 0.0118, 0.4756], ["O", 0.3508, 0.6767, 0.7865], ["In", 0.1239, 0.0999, 0.8739], ["O", 0.0449, 0.2595, 0.6431], ["O", 0.5742, 0.5263, 0.4727], ["O", 0.5151, 0.6431, 0.8798], ["O", 0.2731, 0.2061, 0.8833], ["In", 0.6374, 0.7838, 0.6451], ["O", 0.3935, 0.7597, 0.9441], ["O", 0.8687, 0.3976, 0.6869], ["O", 0.1368, 0.1799, 0.9731], ["O", 0.6661, 0.3429, 0.6134], ["O", 0.7951, 0.2513, 0.9107], ["In", 0.7438, 0.4879, 0.7261], ["O", 0.1964, 0.2911, 0.7152], ["O", 0.6582, 0.8452, 0.5796], ["O", 0.0445, 0.0526, 0.7075], ["O", 0.873, 0.7808, 0.7951], ["In", 0.9486, 0.9533, 0.8016], ["O", 0.2771, 0.7754, 0.6944], ["O", 0.7767, 0.8706, 0.6716], ["O", 0.8163, 0.7742, 0.8906], ["Ta", 0.0582, 0.883, 0.6088], ["O", 0.5594, 0.0889, 0.5716], ["In", 0.9866, 0.8668, 0.9104], ["In", 0.4009, 0.1223, 0.6016], ["In", 0.1142, 0.6022, 0.9129], ["O", 0.4372, 0.4719, 0.6243], ["O", 0.4593, 0.2788, 0.7135], ["In", 0.6741, 0.2171, 0.5604], ["O", 0.0979, 0.9577, 0.5555], ["O", 0.4032, 0.1502, 0.806], ["O", 0.5099, 0.4436, 0.8207], ["In", 0.1606, 0.3458, 0.5983], ["Ta", 0.8935, 0.9679, 0.6921], ["O", 0.3771, 0.4228, 0.8987], ["In", 0.4887, 0.4097, 0.7576], ["Ta", 0.6309, 0.4598, 0.5201], ["O", 0.6887, 0.3417, 0.7638], ["O", 0.7883, 0.5017, 0.538], ["O", 0.9603, 0.5292, 0.8838], ["O", 0.1502, 0.9564, 0.9121], ["Ta", 0.3911, 0.5824, 0.9168], ["O", 0.0092, 0.3696, 0.7706], ["O", 0.9981, 0.8377, 0.7123], ["O", 0.9599, 0.0018, 0.8627], ["O", 0.2711, 0.6457, 0.8782], ["Ta", 0.5211, 0.8947, 0.5483], ["In", 0.3422, 0.3358, 0.5181], ["In", 0.3545, 0.8686, 0.641], ["O", 0.5703, 0.7975, 0.7071], ["O", 0.2194, 0.689, 0.5935], ["In", 0.4634, 0.0936, 0.7139], ["In", 0.2264, 0.5298, 0.7705], ["In", 0.4371, 0.6867, 0.7259], ["O", 0.0978, 0.6325, 0.7969], ["O", 0.2828, 0.0593, 0.7253], ["In", 0.3871, 0.6201, 0.5786], ["O", 0.2712, 0.481, 0.5501], ["O", 0.5551, 0.2287, 0.9516], ["In", 0.1165, 0.602, 0.5437], ["In", 0.2524, 0.2022, 0.7712], ["O", 0.6409, 0.7663, 0.9477], ["O", 0.0439, 0.7248, 0.952], ["O", 0.713, 0.6267, 0.6174], ["O", 0.592, 0.2588, 0.864], ["In", 0.4042, 0.3011, 0.8487], ["In", 0.6837, 0.619, 0.9108], ["O", 0.8893, 0.3781, 0.4605], ["O", 0.3517, 0.8965, 0.8499], ["O", 0.3545, 0.0369, 0.9569], ["O", 0.5253, 0.3309, 0.5325], ["O", 0.8573, 0.3664, 0.8443], ["In", 0.3284, 0.9081, 0.9148], ["O", 0.5196, 0.5757, 0.9576], ["O", 0.8945, 0.8891, 0.9731], ["O", 0.3015, 0.2296, 0.6401], ["O", 0.4633, 0.725, 0.6299], ["O", 0.9462, 0.981, 0.6308], ["O", 0.5442, 0.9684, 0.4964], ["O", 0.3747, 0.384, 0.4543], ["O", 0.1529, 0.7226, 0.4899], ["In", 0.3438, 0.3816, 0.6754], ["In", 0.1675, 0.9102, 0.7265], ["O", 0.0339, 0.7448, 0.6377], ["In", 0.5314, 0.6478, 0.8172], ["In", 0.0473, 0.3921, 0.7017], ["In", 0.6842, 0.3972, 0.8313], ["O", 0.0204, 0.4435, 0.5708], ["Ta", 0.6546, 0.1725, 0.9111], ["In", 0.6907, 0.8941, 0.9068], ["Ta", 0.9222, 0.373, 0.527], ["In", 0.7814, 0.6973, 0.5588], ["O", 0.9667, 0.7521, 0.5577], ["O", 0.5861, 0.8255, 0.8022], ["O", 0.8489, 0.261, 0.575], ["O", 0.8676, 0.1554, 0.7931], ["O", 0.1247, 0.8934, 0.7884], ["O", 0.2573, 0.2147, 0.5629], ["In", 0.7096, 0.8028, 0.7532], ["O", 0.3836, 0.9467, 0.5792], ["In", 0.1671, 0.142, 0.6735]]}, "structure_after_r2scan": {"lattice_angstrom": [[11.347, 0.0, 0.0], [0.0, 11.347, 0.0], [0.0, 0.0, 32.203]], "sites_fractional": [["Al", 0.9746, 0.9775, 0.4353], ["Ga", 0.2772, 0.2581, 0.4307], ["Al", 0.9869, 0.4796, 0.4434], ["Ga", 0.2393, 0.7689, 0.4453], ["Al", 0.4693, 0.9506, 0.4495], ["Ga", 0.7627, 0.2806, 0.4425], ["Al", 0.474, 0.4799, 0.4341], ["Ga", 0.7659, 0.7604, 0.45], ["As", 0.124, 0.3733, 0.3973], ["As", 0.3906, 0.1088, 0.3973], ["As", 0.1174, 0.8721, 0.3932], ["As", 0.3614, 0.6312, 0.3996], ["As", 0.6228, 0.3728, 0.3945], ["As", 0.863, 0.1282, 0.3998], ["As", 0.6234, 0.8649, 0.4031], ["As", 0.8755, 0.6227, 0.4015], ["Al", 0.9971, 0.2478, 0.3533], ["Ga", 0.2507, 0.999, 0.3528], ["Al", 0.9952, 0.7431, 0.3524], ["Ga", 0.2477, 0.5016, 0.3529], ["Al", 0.4997, 0.2424, 0.3518], ["Ga", 0.7404, 0.9952, 0.3549], ["Al", 0.4985, 0.7481, 0.3549], ["Ga", 0.7529, 0.5032, 0.3531], ["As", 0.1246, 0.125, 0.3083], ["As", 0.3754, 0.375, 0.3083], ["As", 0.1246, 0.625, 0.3083], ["As", 0.3754, 0.875, 0.3083], ["As", 0.6246, 0.125, 0.3083], ["As", 0.8754, 0.375, 0.3083], ["As", 0.6246, 0.625, 0.3083], ["As", 0.8754, 0.875, 0.3083], ["Al", 0.0, 0.0, 0.2643], ["Ga", 0.25, 0.25, 0.2643], ["Al", 0.0, 0.5, 0.2643], ["Ga", 0.25, 0.75, 0.2643], ["Al", 0.5, 0.0, 0.2643], ["Ga", 0.75, 0.25, 0.2643], ["Al", 0.5, 0.5, 0.2643], ["Ga", 0.75, 0.75, 0.2643], ["As", 0.1246, 0.375, 0.2202], ["As", 0.3754, 0.125, 0.2202], ["As", 0.1246, 0.875, 0.2202], ["As", 0.3754, 0.625, 0.2202], ["As", 0.6246, 0.375, 0.2202], ["As", 0.8754, 0.125, 0.2202], ["As", 0.6246, 0.875, 0.2202], ["As", 0.8754, 0.625, 0.2202], ["Al", 0.0, 0.25, 0.1762], ["Ga", 0.25, 0.0, 0.1762], ["Al", 0.0, 0.75, 0.1762], ["Ga", 0.25, 0.5, 0.1762], ["Al", 0.5, 0.25, 0.1762], ["Ga", 0.75, 0.0, 0.1762], ["Al", 0.5, 0.75, 0.1762], ["Ga", 0.75, 0.5, 0.1762], ["As", 0.1246, 0.125, 0.1321], ["As", 0.3754, 0.375, 0.1321], ["As", 0.1246, 0.625, 0.1321], ["As", 0.3754, 0.875, 0.1321], ["As", 0.6246, 0.125, 0.1321], ["As", 0.8754, 0.375, 0.1321], ["As", 0.6246, 0.625, 0.1321], ["As", 0.8754, 0.875, 0.1321], ["Al", 0.001, 0.9999, 0.087], ["Ga", 0.2484, 0.2528, 0.0897], ["Al", 0.9937, 0.5082, 0.0882], ["Ga", 0.2488, 0.7559, 0.0859], ["Al", 0.5021, 0.997, 0.0861], ["Ga", 0.7488, 0.2486, 0.0868], ["Al", 0.5048, 0.502, 0.087], ["Ga", 0.7419, 0.7516, 0.0847], ["As", 0.1206, 0.3814, 0.0479], ["As", 0.3753, 0.1325, 0.0467], ["As", 0.1271, 0.8875, 0.0391], ["As", 0.3887, 0.6375, 0.0444], ["As", 0.6271, 0.3734, 0.0399], ["As", 0.8774, 0.1263, 0.0424], ["As", 0.6138, 0.8694, 0.0372], ["As", 0.8722, 0.6241, 0.039], ["Al", 0.0099, 0.2537, 0.0012], ["Ga", 0.2308, 0.0525, 0.9971], ["Al", 0.9757, 0.7799, 0.9988], ["Ga", 0.2717, 0.4901, 0.0108], ["Al", 0.4715, 0.2711, 0.9995], ["Ga", 0.7673, 0.9833, 0.9994], ["Al", 0.495, 0.723, 0.9802], ["Ga", 0.7855, 0.4573, 0.9954], ["O", 0.9956, 0.256, 0.8765], ["In", 0.8355, 0.2618, 0.643], ["O", 0.7894, 0.13, 0.6898], ["In", 0.1418, 0.1111, 0.5216], ["O", 0.5651, 0.0515, 0.7599], ["O", 0.0862, 0.1584, 0.8111], ["O", 0.1727, 0.451, 0.649], ["O", 0.5613, 0.5442, 0.5654], ["O", 0.0746, 0.4066, 0.9288], ["O", 0.5905, 0.4877, 0.6846], ["In", 0.8751, 0.6617, 0.8472], ["O", 0.2836, 0.3683, 0.7932], ["In", 0.194, 0.7632, 0.8298], ["O", 0.0784, 0.5646, 0.7152], ["O", 0.9039, 0.3434, 0.9742], ["O", 0.701, 0.5761, 0.8464], ["O", 0.7193, 0.7149, 0.5015], ["O", 0.0359, 0.7444, 0.8673], ["In", 0.2312, 0.3074, 0.9379], ["O", 0.7682, 0.4826, 0.9375], ["O", 0.5833, 0.0223, 0.8762], ["O", 0.433, 0.0102, 0.6575], ["In", 0.4754, 0.985, 0.8213], ["Ta", 0.9108, 0.3766, 0.9109], ["O", 0.0177, 0.5012, 0.4968], ["In", 0.018, 0.8494, 0.5092], ["In", 0.1519, 0.6324, 0.6574], ["Ta", 0.9493, 0.2678, 0.8152], ["O", 0.2403, 0.5542, 0.958], ["O", 0.89, 0.8668, 0.4608], ["O", 0.5559, 0.5782, 0.7594], ["O", 0.3467, 0.3546, 0.9863], ["O", 0.8012, 0.9665, 0.7523], ["O", 0.4457, 0.7526, 0.5394], ["O", 0.1628, 0.9551, 0.6428], ["O", 0.7319, 0.304, 0.5057], ["In", 0.9632, 0.6811, 0.75], ["O", 0.0139, 0.2443, 0.5224], ["O", 0.7041, 0.0341, 0.9465], ["In", 0.7135, 0.1545, 0.7505], ["O", 0.3427, 0.8786, 0.461], ["O", 0.2589, 0.1988, 0.4838], ["O", 0.7906, 0.6459, 0.7335], ["O", 0.3389, 0.5102, 0.7213], ["Ta", 0.5939, 0.4839, 0.6279], ["O", 0.06, 0.0091, 0.4785], ["O", 0.3289, 0.6718, 0.7875], ["In", 0.1049, 0.0989, 0.876], ["O", 0.0237, 0.2529, 0.6462], ["O", 0.569, 0.5243, 0.4744], ["O", 0.4954, 0.6441, 0.8813], ["O", 0.2535, 0.2054, 0.8854], ["In", 0.6171, 0.7812, 0.6478], ["O", 0.3746, 0.7565, 0.9465], ["O", 0.8493, 0.3926, 0.6897], ["O", 0.126, 0.1785, 0.9749], ["O", 0.6574, 0.3342, 0.6192], ["O", 0.7776, 0.2501, 0.9129], ["In", 0.7236, 0.4828, 0.7281], ["O", 0.1765, 0.2844, 0.7172], ["O", 0.6414, 0.8447, 0.5832], ["O", 0.0223, 0.0496, 0.7117], ["O", 0.8534, 0.7771, 0.7969], ["In", 0.932, 0.9477, 0.8033], ["O", 0.2574, 0.7672, 0.6945], ["O", 0.7538, 0.8676, 0.6763], ["O", 0.7974, 0.7721, 0.8931], ["Ta", 0.0272, 0.887, 0.6088], ["O", 0.5484, 0.088, 0.5753], ["In", 0.9675, 0.8646, 0.9119], ["In", 0.387, 0.1193, 0.6037], ["In", 0.096, 0.599, 0.9144], ["O", 0.4274, 0.464, 0.6255], ["O", 0.4403, 0.2723, 0.7152], ["In", 0.6648, 0.2146, 0.5613], ["O", 0.0951, 0.9599, 0.5594], ["O", 0.3809, 0.1454, 0.8087], ["O", 0.4892, 0.4388, 0.8227], ["In", 0.1391, 0.3303, 0.6007], ["Ta", 0.8715, 0.9674, 0.6952], ["O", 0.3577, 0.4214, 0.9], ["In", 0.4678, 0.4043, 0.7595], ["Ta", 0.6305, 0.4597, 0.5211], ["O", 0.6652, 0.3385, 0.7658], ["O", 0.7865, 0.5006, 0.5413], ["O", 0.9419, 0.5273, 0.8854], ["O", 0.1314, 0.9544, 0.9133], ["Ta", 0.3713, 0.5811, 0.9185], ["O", 0.9907, 0.3682, 0.7723], ["O", 0.9742, 0.8345, 0.7141], ["O", 0.9408, 0.9993, 0.8639], ["O", 0.2516, 0.6465, 0.8801], ["Ta", 0.5087, 0.8963, 0.55], ["In", 0.3441, 0.33, 0.518], ["In", 0.3275, 0.8636, 0.6396], ["O", 0.5505, 0.7925, 0.7099], ["O", 0.2113, 0.6739, 0.5941], ["In", 0.4427, 0.086, 0.7149], ["In", 0.2052, 0.5237, 0.771], ["In", 0.4159, 0.6808, 0.7264], ["O", 0.0772, 0.6261, 0.7977], ["O", 0.2632, 0.0521, 0.728], ["In", 0.3847, 0.6164, 0.5795], ["O", 0.2862, 0.4854, 0.5449], ["O", 0.5424, 0.2262, 0.9536], ["In", 0.1306, 0.5849, 0.5396], ["In", 0.2316, 0.196, 0.7732], ["O", 0.622, 0.7623, 0.9502], ["O", 0.0309, 0.7246, 0.9529], ["O", 0.6987, 0.6245, 0.6215], ["O", 0.5726, 0.255, 0.8659], ["In", 0.3842, 0.2971, 0.8507], ["In", 0.6631, 0.6149, 0.9129], ["O", 0.8869, 0.3729, 0.462], ["O", 0.3314, 0.891, 0.8507], ["O", 0.3411, 0.0314, 0.9571], ["O", 0.5256, 0.3299, 0.5355], ["O", 0.8379, 0.3662, 0.8458], ["In", 0.3086, 0.9025, 0.9158], ["O", 0.5015, 0.5718, 0.9583], ["O", 0.8852, 0.8896, 0.9751], ["O", 0.283, 0.2201, 0.643], ["O", 0.4444, 0.7226, 0.6324], ["O", 0.9211, 0.986, 0.6345], ["O", 0.5377, 0.9681, 0.4986], ["O", 0.3754, 0.3783, 0.4548], ["O", 0.1456, 0.7233, 0.4938], ["In", 0.3276, 0.3751, 0.6761], ["In", 0.1471, 0.9024, 0.7257], ["O", 0.025, 0.7487, 0.6386], ["In", 0.5091, 0.6443, 0.8188], ["In", 0.028, 0.3861, 0.7036], ["In", 0.6636, 0.3932, 0.8337], ["O", 0.0207, 0.443, 0.5705], ["Ta", 0.6385, 0.1687, 0.9128], ["In", 0.6677, 0.8892, 0.9086], ["Ta", 0.915, 0.3698, 0.5266], ["In", 0.7638, 0.7004, 0.562], ["O", 0.9305, 0.7927, 0.5641], ["O", 0.566, 0.8219, 0.8043], ["O", 0.838, 0.2621, 0.5768], ["O", 0.8426, 0.1576, 0.796], ["O", 0.1056, 0.8861, 0.7882], ["O", 0.2509, 0.2173, 0.5645], ["In", 0.6902, 0.8, 0.7556], ["O", 0.3678, 0.946, 0.5795], ["In", 0.1472, 0.1334, 0.6759]]}, "definitions": "The barrier for holes is the channel's valence edge less the insulator's, and that for electrons is the insulator's conduction edge less the channel's. By our own rule, the glass's valence edge passes over one filled level for every 20 anions, which in oxides usually puts it 0.2 to 0.7 eV under the highest, and with nitrogen can put it further. Its conduction edge passes over up to as many empty levels that are spread over fewer than ten atoms.", "notes_on_the_results": {"why_null": "Most of this design's stacks have no gap, so charge can cross their interfaces and pin the line-up. The mean barriers are left null, as are those of each stack with no gap."}, "run_times": ["r²SCAN and HSE06 on the channel's crystal in our DFT code (8 atoms): 41 s on 16 vCPUs (AMD EPYC).", "melt, quench and vibrations of the glass with PET-MAD, 6 runs (108 atoms): 2,632 to 2,988 s each on 4 vCPUs (AMD EPYC).", "r²SCAN relaxation of the glass in our DFT code, 6 runs (108 atoms): 119 to 1,068 s each on 16 vCPUs (AMD EPYC, Intel Xeon).", "levels of the glass in our DFT code, once with HSE06 and twice with dielectric-dependent PBE0, 6 runs (108 atoms): 270 to 510 s each on 16 vCPUs (AMD EPYC, Intel Xeon).", "melt and quench of the insulator on the channel with PET-MAD, 10 runs (235 atoms): 576 to 1,310 s each on 16 vCPUs (AMD EPYC, Intel Xeon).", "r²SCAN relaxation of the stack in our DFT code, 10 runs (235 atoms): 218 to 436 s each on 16 vCPUs (AMD EPYC, Intel Xeon)."]}